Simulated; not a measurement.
{"formula": "Li4Y3InS8", "space_group": "R-3m", "property": "spin–orbit splittings at the band edges", "method": {"name": "r²SCAN with spin–orbit coupling", "program": "dft", "known_error": "In our tests on 11 semiconductors with no atom heavier than tellurium, r²SCAN's split-off energies were typically 5% under the measured ones (in Carrier and Wei, arXiv:cond-mat/0403409), while its gaps are usually too narrow, and its spin splittings have had only one test against measurement (Sakano et al., arXiv:1205.3005)."}, "notes": ["The bands, and so the gap, were made self-consistent with spin–orbit coupling, with no atom moved.", "The crystal has an inversion, which with time reversal keeps every level twofold, so no band's spins are split.", "Coordinates of k are in the reciprocal axes of the conventional cell.", "The remaining notes are on the crystal's structure and ground state.", "The gap in r²SCAN is typically 20 to 30% too narrow, by our tests."], "structure": {"cell": {"a": 7.731, "c": 18.578}, "sites": [["Li", "3a", 0, 0, 0], ["Li", "9e", 0.5, 0, 0], ["Y", "9d", 0.5, 0, 0.5], ["In", "3b", 0, 0, 0.5], ["S", "6c", 0, 0, 0.2498], ["S", "18h", 0.1628, 0.8372, 0.5831]], "relaxed_in": "r²SCAN", "starting_structure": "a calculated one from the Alexandria database"}, "values": {"r²SCAN_gap_without_the_coupling_eV": 1.63, "r²SCAN_gap_with_the_coupling_eV": 1.63, "valence_top_at": "near k = (0.08, 0.08, 0)", "conduction_bottom_at": "Γ", "valence_spin_splitting_meV": 0, "valence_spin_splitting_coefficient_α_eV_Å": 0, "conduction_spin_splitting_meV": 0, "conduction_spin_splitting_coefficient_α_eV_Å": 0}, "ground_state": {"method": "r²SCAN", "program": "dft", "energy_above_hull_meV_per_atom": 28, "magnetic_order": "none"}, "notes_on_the_results": {"notes": ["Without the coupling, neither edge is a threefold level that lies clear of the other bands, so no split-off energy is given."]}, "run_times": {"this_property": ["r²SCAN+SOC single point with band energies (16 atoms, 3×3×3 k-mesh, with a search for the band edges over many further k-points): 9 s on 16 vCPUs (Intel Xeon)."]}}